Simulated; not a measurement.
{"formula": "VOCl", "space_group": "Pmmn", "property": "a magnetic insulator's quasiparticle gap, and each spin's band edges", "method": {"name": "spin-polarised G₀W₀, starting from the crystal as relaxed in r²SCAN+U+rVV10 (U = 1 eV on V)", "program": "VASP 6.6.1; our DFT code", "settings": {"start": "r²SCAN"}, "as_run": ["G₀W₀ from r²SCAN, by VASP, on its structure and magnetic order from r²SCAN+U+rVV10, with the screening's full dependence on frequency and without spin–orbit coupling or phonons. The d orbitals of V are filled as in the ground state, but neither r²SCAN nor G₀W₀ has a U.", "The shifts are those of like states in self-consistent r²SCAN+U, at the edges' k-points and others near them in energy. That run has a U of 4 eV, starts from the collinear filling of the d orbitals, and tries no other."], "by_quantity": ["band gap, least direct gap: G₀W₀ from r²SCAN", "band gap: G₀W₀ from r²SCAN with spin–orbit coupling"], "spin_orbit_shift_from": {"band gap": "r²SCAN+U"}, "in_general": "One step of many-body perturbation theory corrects each spin's band edges, in the ground state's magnetic order. Multiplets and phonons are left out, as is spin–orbit coupling unless named. Against 15 magnets' measured, mostly optical gaps, G₀W₀ from r²SCAN missed by 0.35 eV on average. From HSE06 it was near for Mn²⁺, and otherwise 0.8–1.8 eV too wide. In one more, nearly gapless in r²SCAN, both were far too narrow. VASP calculates every self-energy. Our own scripts extrapolate its results in mesh and basis, carry the basis's effect from state to state by a fit, interpolate between k-points, and add spin–orbit shifts from r²SCAN+U, or else PBEsol+U.", "caveats": ["In tests on several magnets, a second GW code with other pseudopotentials gave gaps up to 0.6 eV wider or narrower, which the stated numerical error doesn't cover."]}, "caution": "Some of these results are doubtful; see the notes after them.", "values": {"band_gap_by_G₀W₀_from_r²SCAN_in_eV": 2.19, "least_direct_gap_within_one_spin_by_G₀W₀_from_r²SCAN_in_eV": 2.25, "splitting_of_the_conduction_edge_between_the_spins_by_G₀W₀_from_r²SCAN_in_eV": 0, "splitting_of_the_valence_edge_between_the_spins_by_G₀W₀_from_r²SCAN_in_eV": 0, "edges_in_opposite_spins_by_G₀W₀_from_r²SCAN": false, "band_gap_of_the_r²SCAN_run_from_which_G₀W₀_starts_in_eV": 0.91, "margin_from_the_conduction_edge_up_to_the_lowest_empty_d_level_by_G₀W₀_from_r²SCAN_in_eV": 0, "band_gap_by_G₀W₀_from_r²SCAN_with_spin–orbit_coupling_in_eV": 2.18, "splitting_of_the_conduction_edge_between_the_spins_by_G₀W₀_from_r²SCAN_with_spin–orbit_coupling_in_eV": 0, "margin_from_the_conduction_edge_up_to_the_lowest_empty_d_level_by_G₀W₀_from_r²SCAN_with_spin–orbit_coupling_in_eV": 0}, "structure": {"origin_choice": 2, "cell": {"a": 3.31, "b": 3.753, "c": 7.917}, "sites": [["V", "2a", 0.25, 0.25, 0.1166], ["O", "2b", 0.25, 0.75, 0.0457], ["Cl", "2b", 0.25, 0.75, 0.6687]], "relaxed_in": "r²SCAN+U+rVV10 (U = 1 eV on V)", "starting_structure": "a measured one from the Crystallography Open Database"}, "notes_on_the_results": {"notes": ["G₀W₀ from r²SCAN, by VASP, on its structure and magnetic order from r²SCAN+U+rVV10, with the screening's full dependence on frequency and without spin–orbit coupling or phonons. The d orbitals of V are filled as in the ground state, but neither r²SCAN nor G₀W₀ has a U.", "Band gap by G₀W₀: 2.19 eV, indirect. The least direct gap is 2.25 eV. That is in the zone of the magnetic cell, which is twice as large as the crystal's primitive cell and folds its bands. Other k-points, in another valley or along a flat band, lie so near an edge in energy that whether the gap is direct is too close to tell.", "By their charge within the atoms' spheres, at the nearest k-points that were calculated, the states at the top are 73% V d, and those at the bottom 79% V d. In these runs r²SCAN's own gap is 0.91 eV. The electrons' permittivity ε∞, in the RPA on r²SCAN's orbitals, is 4.2 on the finest mesh. The quasiparticles' weights Z are 0.69 at the top and 0.68 at the bottom.", "Convergence: meshes of 8 and 12 k-points, with the screening and the empty bands cut off at 100 eV, put the two edge states 2.34 eV apart. Extrapolating the mesh changes that by −0.07 eV, and extrapolating the basis by −0.08 eV. These steps are numerical, and only their sum is G₀W₀'s gap. The basis's effect was found on a coarse mesh, in the chemical cell with parallel spins, with cutoffs of up to 400 eV, and carried to these states by a fit on their orbitals. The gap's numerical error is about ±0.23 eV, mostly from the basis.", "With spin–orbit coupling and the spins along c, the gap is 2.18 eV. The shifts are those of like states in self-consistent r²SCAN+U, at the edges' k-points and others near them in energy. That run has a U of 4 eV, starts from the collinear filling of the d orbitals, and tries no other."], "on_the_method": {"caveats": ["Its least direct gap is in the zone of its magnetic cell, which is larger than the crystal's primitive cell and folds its bands, so an indirect gap can appear direct.", "The gap's numerical error is about ±0.23 eV, mostly from the basis."], "uncertainty_of_the_calculation": {"band gap": "0.23 eV"}}}, "run_times": {"this_calculation": ["Our DFT code, r²SCAN+U+rVV10 single point with band energies (12 atoms, 192 k-points, bands at 5 k-points, spin-polarised): 6 s on 16 vCPUs (AMD EPYC)."]}}